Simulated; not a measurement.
{"material": "GaN with Mg on 18.8% of the cation sites and compensating vacancies on 6.25% of the N sites, stress-free", "wanted": "its permittivity, stiffness and piezoelectric constants", "series": ["Wurtzites with 9 Mg on cation sites and 3 anion vacancies, in a cell of 48 formula units, stress-free: the host changes", "GaN with 3n Mg on cation sites and n anion vacancies, in a cell of 48 formula units, stress-free: the number n changes", "GaN with 9 X on cation sites and 3 anion vacancies, in a cell of 48 formula units, stress-free: the element X changes"], "method": "Plane-wave PAW DFT in our DFT code, at 0 K, in a neutral periodic cell of 48 formula units, Ga39Mg9N45, with a smooth cutoff centred at 570 eV (510 in HSE06). Structures were searched with the learned potential PET-MAD, and relaxed on the forces of r²SCAN+rVV10. The cations are in one fixed quasi-random arrangement. Vacancies and guest anions are on the lowest sites that a search of the stress-free phase found. The cell's a and c are relaxed, and it keeps its hexagonal shape. Values in r²SCAN, PBEsol, LDA and HSE06 are each relaxed again in that functional, on its own lattice. Gaps are between the last filled and the first empty level on four k-points that include Γ, after a search for lower electronic states. Optical permittivities and Born charges are by perturbation theory, on k-points that our DFT code refines. The ions' harmonic response, the stiffness and the Berry phases are by finite differences on a shifted 2×2×2 k-mesh, and in HSE06 on those four points.", "definitions": "Permittivities are relative and at fixed strain, stiffnesses are at fixed field, and piezoelectric constants are the proper ones. All are those of one domain, with no part from moving walls, hopping defects or a change of phase. Axis 3 is c, from a cation to the anion that it bonds along c, and the tensors are averaged about it. d33f = e33/C33 and e31f = e31 − e33·C13/C33 are a clamped film's, kt² = e33²/(e33² + ε₀·ε33·C33), and the sound speed is the longitudinal one at open circuit. The effective polar frequency is that at which one vibration with all the Born charges' strength would give the ions' part of the permittivity. The shifts are means along axis 3, for a field or a strain along it, and linearity is tested only there. Coordinations are Hoppe's effective ones.", "known_errors": ["Mean errors of r²SCAN+rVV10 against measurements at room temperature, with marks that were set beforehand: undoped wurtzites' stiffness, 5% on 15 values (mark 10%); undoped wurtzites' piezoelectric constants, 17% on 6 values (mark 20%); undoped wurtzites' static permittivity, 8% on 5 values (mark 15%); d33 in wurtzite alloys other than AlScN, 57% on 4 values (mark 30%), which misses; their gain in d33, 37% on 6 changes with doping (mark 50%); wurtzites' optical permittivity, 12% on 11 values (mark 10%) and 37% on 5 changes with doping (mark 50%), which misses.", "For GaN alone, the sizes were off by these amounts: static permittivity +0 to +1% (2 values); stiffness −2 to +5% (5 values); optical permittivity +1% (1 value).", "Most alloys' measured values are films' or resonators', and laboratories differ by up to about half, so that error may not all be the method's. Strained films, GaN's piezoelectric constants and hosts other than AlN, GaN and ZnO weren't checked against measurements.", "Against denser k-meshes, in three alloys, the semilocal permittivities, stiffnesses and e33 moved by 0.2% at most, and the shears' e by under 2%.", "In 8 polar cells VASP, along our DFT code's patterns of shifts, differed on average by 12.6% in the ions' part of ε33, 1.2% in e33 and 0.3% in C33.", "In 12 nitride alloys, the standard deviation between two or three quasi-random arrangements was 0 to 8% in e33, 1 to 12% in d33f and 0 to 5% in ε33."], "phases": {"wurtzite": {"static_permittivity_33": {"r²SCAN+rVV10": 10.68, "r²SCAN": 10.64, "PBEsol": 11.67, "LDA": 11.16, "HSE06": 10.02}, "static_permittivity_11": {"r²SCAN+rVV10": 9.7, "r²SCAN": 9.65, "PBEsol": 10.57, "LDA": 10.17, "HSE06": 9.02}, "optical_permittivity_33": {"r²SCAN+rVV10": 5.88, "r²SCAN": 5.77, "PBEsol": 6.66, "LDA": 6.41, "HSE06": 5.18}, "optical_permittivity_11": {"r²SCAN+rVV10": 5.78, "r²SCAN": 5.67, "PBEsol": 6.51, "LDA": 6.3, "HSE06": 5.07}, "e33_C_per_m2": {"r²SCAN+rVV10": 0.94, "r²SCAN": 0.89, "PBEsol": 0.92, "LDA": 0.97, "HSE06": 0.9}, "e31_C_per_m2": {"r²SCAN+rVV10": -0.42, "r²SCAN": -0.39, "PBEsol": -0.42, "LDA": -0.45, "HSE06": -0.39}, "e15_C_per_m2": {"r²SCAN+rVV10": -0.32, "r²SCAN": -0.29, "PBEsol": -0.31, "LDA": -0.34, "HSE06": -0.3}, "d33_pm_per_V": {"r²SCAN+rVV10": 4.4, "r²SCAN": 4.1, "PBEsol": 4.6, "LDA": 4.6, "HSE06": 4.2}, "d31_pm_per_V": {"r²SCAN+rVV10": -2.1, "r²SCAN": -2.0, "PBEsol": -2.2, "LDA": -2.2, "HSE06": -2.0}, "d15_pm_per_V": {"r²SCAN+rVV10": -4.4, "r²SCAN": -4.0, "PBEsol": -4.6, "LDA": -4.7, "HSE06": -3.9}, "d33f_pm_per_V": {"r²SCAN+rVV10": 3.19, "r²SCAN": 3.01, "PBEsol": 3.29, "LDA": 3.25, "HSE06": 3.03}, "e31f_C_per_m2": {"r²SCAN+rVV10": -0.7, "r²SCAN": -0.64, "PBEsol": -0.68, "LDA": -0.73, "HSE06": -0.65}, "thickness_coupling_kt2_percent": {"r²SCAN+rVV10": 3.1, "r²SCAN": 2.8, "PBEsol": 2.8, "LDA": 3.1, "HSE06": 3.0}, "C33_GPa": {"r²SCAN+rVV10": 296, "r²SCAN": 294, "PBEsol": 279, "LDA": 298, "HSE06": 297}, "C11_GPa": {"r²SCAN+rVV10": 266, "r²SCAN": 264, "PBEsol": 249, "LDA": 265, "HSE06": 269}, "C12_GPa": {"r²SCAN+rVV10": 111, "r²SCAN": 108, "PBEsol": 104, "LDA": 112, "HSE06": 109}, "C13_GPa": {"r²SCAN+rVV10": 86, "r²SCAN": 83, "PBEsol": 80, "LDA": 87, "HSE06": 84}, "C44_GPa": {"r²SCAN+rVV10": 72, "r²SCAN": 73, "PBEsol": 68, "LDA": 71, "HSE06": 75}, "sound_speed_along_c_km_per_s": {"r²SCAN+rVV10": 7.65, "r²SCAN": 7.63, "PBEsol": 7.43, "LDA": 7.59, "HSE06": 7.68}, "gap_eV": {"r²SCAN+rVV10": 0.85, "r²SCAN": 0.94, "PBEsol": 0.6, "LDA": 0.65, "HSE06": 1.7}, "lattice_constants_A": {"r²SCAN+rVV10": [3.235, 5.215], "r²SCAN": [3.243, 5.227], "PBEsol": [3.241, 5.228], "LDA": [3.21, 5.181], "HSE06": [3.245, 5.221]}, "what_explains_them_in_r²SCAN+rVV10": {"c_over_a": 1.612, "mean_u": 0.3863, "least_and_most_buckling_of_a_column_A": [0.01, 0.77], "volume_per_cation_site_A3": 23.64, "density_g_per_cm3": 5.223, "by_element": {"Ga": {"coordination": 3.8, "bond_A": 1.937, "bader_charge_e": 1.63, "born_charge_11_33_e": [2.51, 2.68], "shift_against_N_pm_per_MV_per_cm": 0.24, "shift_against_N_pm_per_percent_of_strain": 0.87}, "Mg": {"coordination": 3.5, "bond_A": 2.031, "bader_charge_e": 1.68, "born_charge_11_33_e": [1.84, 1.9], "shift_against_N_pm_per_MV_per_cm": 0.31, "shift_against_N_pm_per_percent_of_strain": 1.13}, "N": {"coordination": 3.9, "bond_A": 1.951, "bader_charge_e": -1.74, "born_charge_11_33_e": [-2.55, -2.7]}}, "largest_shear_stress_that_the_held_shape_leaves_GPa": 0.2, "vacancies'_and_guest_anions'_sites": [{"what": "anion vacancy", "bonded_sites": ["Ga", "Ga", "Ga", "Mg"], "nearest_dopant_A": 2.0, "nearest_vacancy_A": 3.2}, {"what": "anion vacancy", "bonded_sites": ["Ga", "Ga", "Mg", "Mg"], "nearest_dopant_A": 2.0, "nearest_vacancy_A": 3.2}, {"what": "anion vacancy", "bonded_sites": ["Ga", "Ga", "Mg", "Mg"], "nearest_dopant_A": 2.0, "nearest_vacancy_A": 5.6}], "effective_polar_frequency_11_33_per_cm": [538, 514], "ions'_part_of_the_permittivity_33": {"linear": 4.8, "between fields of ±1 MV/cm": 4.81}, "with_the_ions_clamped": {"e33_C_per_m2": -0.61, "C33_GPa": 385}, "ions'_part_of_e33_C_per_m2": {"linear": 1.55, "between strains of ±0.5%": 1.55}}}}, "changes": {"from": "GaN, stress-free", "the wurtzite phase's static permittivity along c": {"r²SCAN+rVV10": 0.14, "r²SCAN": 0.01, "PBEsol": 0.48, "LDA": 0.46, "HSE06": -0.26, "methods_agree_on_the_sign": "no"}, "the wurtzite phase's e33, in C/m²": {"r²SCAN+rVV10": 0.15, "r²SCAN": 0.16, "PBEsol": 0.17, "LDA": 0.16, "HSE06": 0.13, "methods_agree_on_the_sign": "yes"}, "the wurtzite phase's d33 with its plane clamped, in pm/V": {"r²SCAN+rVV10": 1.23, "r²SCAN": 1.19, "PBEsol": 1.33, "LDA": 1.27, "HSE06": 1.11, "methods_agree_on_the_sign": "yes"}, "the wurtzite phase's thickness coupling kt², in %": {"r²SCAN+rVV10": 1.5, "r²SCAN": 1.4, "PBEsol": 1.3, "LDA": 1.4, "HSE06": 1.4, "methods_agree_on_the_sign": "yes"}, "the wurtzite phase's C33, in GPa": {"r²SCAN+rVV10": -108, "r²SCAN": -105, "PBEsol": -103, "LDA": -111, "HSE06": -104, "methods_agree_on_the_sign": "yes"}}, "r²SCAN+rVV10_structure_of_the_wurtzite_phase": {"cell_A": [[9.706, 0.0, 0.0], [0.0, 11.207, 0.0], [0.0, 0.0, 10.43]], "fractional_positions": {"Ga": "0.9979 0.9986 0.0001; 0.1650 0.2521 0.0003; 0.9941 0.1631 0.2492; 0.1315 0.3995 0.2651; 0.9961 0.0047 0.5019; 0.1638 0.2465 0.5019; 0.9975 0.1669 0.7522; 0.1551 0.4115 0.7481; 0.0013 0.5011 0.0013; 0.1544 0.7547 0.0022; 0.9992 0.6708 0.2503; 0.1641 0.9181 0.2530; 0.9943 0.4993 0.5044; 0.1264 0.7699 0.5136; 0.9988 0.6654 0.7525; 0.1630 0.9200 0.7542; 0.4988 0.2539 0.0021; 0.3328 0.1684 0.2568; 0.5359 0.3980 0.2648; 0.5013 0.2448 0.5030; 0.3346 0.1699 0.7539; 0.3325 0.4943 0.9245; 0.5123 0.7205 0.0106; 0.5001 0.9204 0.2542; 0.5403 0.7646 0.5124; 0.5011 0.9253 0.7111; 0.8327 0.2511 0.0012; 0.6714 0.1631 0.2516; 0.6747 0.0045 0.4971; 0.8339 0.2541 0.5022; 0.6669 0.1697 0.7521; 0.8332 0.4176 0.7527; 0.6664 0.4937 0.0030; 0.8384 0.7518 0.0038; 0.8343 0.9148 0.2509; 0.6739 0.4990 0.5068; 0.8333 0.7503 0.5025; 0.6745 0.6652 0.7503; 0.8373 0.9156 0.7522", "Mg": "0.3083 0.0147 0.0118; 0.3287 0.0036 0.4973; 0.5118 0.4094 0.7495; 0.3287 0.6716 0.1820; 0.3339 0.4677 0.5289; 0.3314 0.6763 0.7519; 0.6923 0.0148 0.0108; 0.8329 0.4192 0.2470; 0.6683 0.6696 0.2509", "N": "0.9994 0.0007 0.1887; 0.1651 0.2491 0.1897; 0.9975 0.1673 0.4384; 0.1583 0.4162 0.4419; 0.9988 0.0029 0.6893; 0.1636 0.2470 0.6890; 0.9995 0.1659 0.9402; 0.1583 0.4141 0.9381; 0.0135 0.5075 0.1869; 0.1558 0.7569 0.1904; 0.9973 0.6643 0.4396; 0.1558 0.9168 0.4387; 0.9975 0.5010 0.6909; 0.1570 0.7561 0.6888; 0.9995 0.6641 0.9385; 0.1591 0.9133 0.9382; 0.3324 0.0024 0.2036; 0.4999 0.2462 0.1922; 0.3316 0.1778 0.4401; 0.5095 0.4152 0.4431; 0.3316 0.0007 0.7038; 0.5007 0.2389 0.6857; 0.3328 0.1784 0.9397; 0.5018 0.4172 0.9473; 0.5027 0.7627 0.1829; 0.5075 0.9156 0.4454; 0.3260 0.4970 0.7209; 0.5105 0.7559 0.6927; 0.3316 0.6643 0.9664; 0.6667 0.9989 0.1999; 0.8331 0.2439 0.1869; 0.6699 0.1679 0.4401; 0.8346 0.4168 0.4440; 0.6734 0.0022 0.6904; 0.8339 0.2514 0.6911; 0.6640 0.1765 0.9370; 0.8357 0.4179 0.9425; 0.6555 0.5007 0.1855; 0.8405 0.7535 0.1879; 0.6711 0.6633 0.4462; 0.8353 0.9157 0.4411; 0.6763 0.5046 0.6912; 0.8367 0.7515 0.6897; 0.6745 0.6650 0.9377; 0.8381 0.9117 0.9362"}}, "run_times": ["one phase's search with PET-MAD, and its r²SCAN+rVV10 relaxations in our DFT code, 2 runs (93 atoms): 773 to 1,371 s each on 8 vCPUs (AMD EPYC, Intel Xeon).", "r²SCAN+rVV10 relaxations and responses to fields and strains, for 1 phase, in our DFT code (93 atoms): 3,669 s on 16 vCPUs (AMD EPYC).", "the phases relaxed again in r²SCAN, in our DFT code, with steps from PET-MAD (93 atoms): 183 s on 8 vCPUs (Intel Xeon).", "r²SCAN relaxations and responses to fields and strains, for 1 phase, in our DFT code (93 atoms): 4,228 s on 16 vCPUs (Intel Xeon).", "the phases relaxed again in PBEsol, in our DFT code, with steps from PET-MAD (93 atoms): 143 s on 8 vCPUs (Intel Xeon).", "PBEsol relaxations and responses to fields and strains, for 1 phase, in our DFT code (93 atoms): 3,393 s on 16 vCPUs (Intel Xeon).", "the phases relaxed again in LDA, in our DFT code, with steps from PET-MAD (93 atoms): 45 s on 8 vCPUs (AMD EPYC).", "LDA relaxations and responses to fields and strains, for 1 phase, in our DFT code (93 atoms): 3,123 s on 16 vCPUs (Intel Xeon).", "HSE06 relaxations and responses to fields and strains, for 1 phase, in our DFT code (93 atoms): 7,997 s on 16 vCPUs (AMD EPYC)."]}